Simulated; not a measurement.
{"formula": "Tl2GaCrF6", "space_group": "Pmmn", "property": "electric field gradients and quadrupole couplings", "method": {"name": "r²SCAN+U (U = 1 eV on Cr)", "program": "dft", "known_error": "In our tests on 74 crystals, none a known magnet or with a U, 83 quadrupole couplings lay typically 10% from the measured ones, but small ones can be far off, and in four salts with nearly degenerate d orbitals Fe's Mössbauer splittings were mostly 1.6 to 3 times too large."}, "notes": ["The gradients are for atoms at rest. Vzz is the tensor's principal value of largest size. A coupling is the size of eQVzz/h, for the isotope's tabulated quadrupole moment Q (Stone, IAEA, INDC(NDS)-0833, 2021). A site's number counts its element's sites in the structure's order.", "Spin–orbit coupling is left out, which can move the gradients at and beside Tl. In our tests it moved some heavy elements' by next to nothing, and Bi's in Bi₂Se₃ by over half.", "We haven't compared a gradient at Tl with measurement, so the known error doesn't cover it.", "The gradients are those of the magnetic state, whose order, uneven filling of the orbitals or slight distortion can give a site a gradient or an asymmetry that the structure's symmetry forbids. Where it makes a site's atoms differ, the largest is given. An NQR line leaves out the hyperfine field of that order, which would split it.", "The remaining notes are on the crystal's structure and ground state.", "In our tests on five chlorides and bromides, the gap in r²SCAN with a U was up to 1.5 eV too narrow. We have tested no fluoride, whose gap may be several eV too narrow.", "With spin–orbit coupling a gap in r²SCAN+U is usually too narrow, so it needn't be nearer the real one than the gap without.", "r²SCAN+U can choose the wrong magnetic order, or give one to a crystal that really has none."], "caution": "The crystal's structure or ground state is in some doubt; see the notes after the results.", "values": {"sites": {"Tl": {"Vzz_1e21_V_per_m2": 8.94, "asymmetry": 0.64}, "Ga": {"Vzz_1e21_V_per_m2": -6.32, "asymmetry": 0.57, "Vzz_axis": "along c", "isotope": "69Ga", "quadrupole_coupling_size_MHz": 26.1, "highest_NQR_line_MHz": 13.7}, "Cr": {"Vzz_1e21_V_per_m2": -0.76, "asymmetry": 0.58, "isotope": "53Cr", "quadrupole_coupling_size_MHz": 2.74, "highest_NQR_line_MHz": 1.45}, "F1": {"Vzz_1e21_V_per_m2": 8.33, "asymmetry": 0.02}, "F2": {"Vzz_1e21_V_per_m2": 6.74, "asymmetry": 0.23}, "F3": {"Vzz_1e21_V_per_m2": 10.5, "asymmetry": 0.15}}}, "structure": {"origin_choice": 2, "cell": {"a": 5.844, "b": 8.513, "c": 6.888}, "sites": [["Tl", "4e", 0.25, 0.0059, 0.2219], ["Ga", "2a", 0.25, 0.25, 0.7378], ["Cr", "2b", 0.25, 0.75, 0.6648], ["F", "4e", 0.25, 0.5252, 0.653], ["F", "4f", 0.5199, 0.25, 0.143], ["F", "4f", 0.5049, 0.25, 0.5284]], "relaxed_in": "r²SCAN+U (U = 1 eV on Cr)", "starting_structure": "a calculated one from the Alexandria database"}, "ground_state": {"method": "r²SCAN+U", "program": "dft", "energy_above_hull_meV_per_atom": 79, "magnetic_order": "ferromagnetic", "kind_of_order_is_decided_in_this_method": false}, "notes_on_the_results": {"notes": ["By Löwdin's projections, Ga's p orbital along the axis of Vzz holds 0.38 electrons, and the two across it 0.25 each on average. These counts move charge from anions to cations, so they compare only between sites with like neighbours, and to about 0.03 electron. In our tests an imbalance of under 0.2 electron followed the gradient poorly.", "The remaining notes are on the crystal's structure and ground state.", "The crystal's relaxation moved far from the starting structure.", "The magnetic order is undecided, since the lowest states are too close to rank with confidence.", "The gap depends on the order: in r²SCAN+U and on the same k-points, another state, with opposed spins and no net moment, has a gap that is 0.11 eV wider."]}, "run_times": {"this_property": ["r²SCAN+U single point with electric field gradients (20 atoms, 120 k-points, spin-polarised): 28 s on 16 vCPUs (Intel Xeon).", "r²SCAN+U single point (20 atoms, 120 k-points, spin-polarised): 37 s on 16 vCPUs (Intel Xeon).", "Together these used 17 vCPU-minutes."]}}